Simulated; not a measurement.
{"formula": "NaMgHgF5", "space_group": "C2/c", "property": "orbital make-up of the electronic states", "method": {"name": "r²SCAN, with Löwdin's projections of the states", "program": "our DFT code", "known_error": "In our tests on 61 crystals, our DFT code and VASP agreed within 0.05 eV on a centre and 1 point on a share nine times in ten, but another choice of orbitals often changes a share by 10 to 60% of itself, and typically moves a centre by 0.1 eV, or by 0.3 for an early metal's d and 0.7 for a metal's p."}, "notes": ["Our DFT code projects the states on free atoms' orbitals, made orthogonal by Löwdin's method, and our own script averages over energy, so counts and shares are approximate.", "A shell's centre is the mean energy of the middle 80% of its filled states, over all its element's atoms, and its marks are the means around their 10% and 90% points. Its count includes its share of the bonds, so a formally empty shell has one too.", "What a shell has below the lowest energy that is counted, as in the 2s bands of N, O and F, is left out, so its count can be short.", "Energies are from the valence-band top, and states are counted down to −12 eV, or −17 for Hg 5d. A shell may have gaps between its marks, so its centre is a mean and needn't be a level. Weight in a distant band can pull a mark far out, and the centre too.", "The shares of the highest filled and the lowest empty state are means over any states that are degenerate with them. Those within 0.3 eV can differ, since a flatter band nearby can outweigh that state.", "These states are calculated without spin–orbit coupling, which would split Hg 5d.", "The remaining notes are on the crystal's structure and ground state.", "The gap of a halide in r²SCAN is typically 25 to 35% too narrow, by our tests.", "With spin–orbit coupling a gap in r²SCAN is usually too narrow, so it needn't be nearer the real one than the gap without."], "caution": "Some of these results are doubtful; see the notes after them.", "values": {"filled_shells": {"Hg 5d": {"electrons_per_atom": 9.9, "centre_eV": -3.77, "lower_mark_eV": -4.6, "upper_mark_eV": -0.7}, "F 2p": {"electrons_per_atom": 5.8, "centre_eV": -1.68, "lower_mark_eV": -3.7, "upper_mark_eV": -0.5}}, "shares_within_0.3_eV_of_the_valence_band_top_percent": {"F 2p": 74, "Hg 5d": 25, "the rest": 1}, "shares_within_0.3_eV_of_the_conduction_band_bottom_percent": {"F 2p": 21, "Hg 5d": 3, "the rest": 75}, "shares_of_the_highest_filled_state_percent": {"F 2p": 75, "Hg 5d": 24, "the rest": 1}, "shares_of_the_lowest_empty_state_percent": {"F 2p": 19, "Hg 5d": 3, "the rest": 78}}, "structure": {"cell": {"a": 8.102, "b": 9.436, "c": 7.766, "beta": 128.67}, "sites": [["Na", "4e", 0, 0.3432, 0.25], ["Mg", "4a", 0, 0, 0], ["Hg", "4e", 0, 0.7116, 0.25], ["F", "4e", 0, 0.9584, 0.25], ["F", "8f", 0.0503, 0.208, 0.511], ["F", "8f", 0.1936, 0.4708, 0.7915]], "relaxed_in": "r²SCAN", "starting_structure": "a calculated one from the Alexandria database"}, "ground_state": {"method": "r²SCAN", "program": "our DFT code", "energy_above_hull_meV_per_atom": 88, "magnetic_order": "none"}, "notes_on_the_results": {"notes": ["The rest of the states lies in shells that aren't named, such as most elements' outer s, or in no orbital, as between the atoms. At the conduction-band bottom it is so large that the named shells are a poor description. Most metals' empty p shells aren't projected on, so their neighbours' counts and shares take in part of that weight.", "The remaining notes are on the crystal's structure and ground state.", "The crystal's relaxation moved far from the starting structure."]}, "run_times": {"this_property": ["Our DFT code, r²SCAN single point with density of states (16 atoms, 100 k-points, 900-point k-mesh for the density of states): 35 s on 16 vCPUs (Intel Xeon)."]}}